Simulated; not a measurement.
{"formula": "Y3MgAl2", "space_group": "P4/mmm", "property": "electric field gradients and quadrupole couplings", "method": {"name": "r²SCAN", "program": "dft", "known_error": "In our tests on 74 crystals, 83 quadrupole couplings of various elements lay typically 10% from the measured ones, and within 25% four times in five, though small ones can be far off."}, "notes": ["The gradients are for atoms at rest. Vzz is the tensor's principal value of largest size. A coupling is the size of eQVzz/h, for the isotope's tabulated quadrupole moment Q (Stone, IAEA, INDC(NDS)-0833, 2021). A site's number counts its element's sites in the structure's order."], "caution": "Some of these results are doubtful; see the notes after them.", "structure": {"cell": {"a": 3.657, "c": 11.073}, "sites": [["Y", "1a", 0, 0, 0], ["Y", "2g", 0, 0, 0.3215], ["Mg", "1d", 0.5, 0.5, 0.5], ["Al", "2h", 0.5, 0.5, 0.1639]], "relaxed_in": "r²SCAN", "starting_structure": "a calculated one from the Alexandria database"}, "values": {"sites": {"Y1": {"Vzz_1e21_V_per_m2": -0.66, "asymmetry": 0.0}, "Y2": {"Vzz_1e21_V_per_m2": 0.27, "asymmetry": 0.0}, "Mg": {"Vzz_1e21_V_per_m2": 0.87, "asymmetry": 0.0, "isotope": "25Mg", "quadrupole_coupling_size_MHz": 4.17, "highest_NQR_line_MHz": 1.25}, "Al": {"Vzz_1e21_V_per_m2": -0.62, "asymmetry": 0.0, "Vzz_axis": "along c", "isotope": "27Al", "quadrupole_coupling_size_MHz": 2.19, "highest_NQR_line_MHz": 0.657}}}, "ground_state": {"method": "r²SCAN", "program": "dft", "energy_above_hull_meV_per_atom": 28, "magnetic_order": "none"}, "notes_on_the_results": {"notes": ["By Löwdin's projections, Al's p orbital along the axis of Vzz holds 0.88 electrons, and the two across it 0.78 each on average. These counts move charge from anions to cations, so they compare only between sites with like neighbours, and to about 0.03 electron. In our tests an imbalance of under 0.2 electron followed the gradient poorly.", "At Y1, Y2 and Mg, a coarser mesh of k-points may change the gradient by up to a quarter, or by 0.04 × 10²¹ V/m² where it is small.", "The remaining notes are on the crystal's structure and ground state.", "Another structure of this formula, one from Alexandria in space group P-3m1, lies 19 meV per atom below the crystal."]}, "run_times": {"this_property": ["r²SCAN single point with electric field gradients (6 atoms, 2,560 k-points): 7 s on 16 vCPUs (AMD EPYC).", "r²SCAN single point with electric field gradients (6 atoms, 1,152 k-points): 12 s on 4 vCPUs (AMD EPYC).", "r²SCAN single point (6 atoms, 588 k-points): 8 s on 4 vCPUs (Intel Xeon).", "Together these used 3.2 vCPU-minutes."]}}